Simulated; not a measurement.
{"material": "amorphous AlGaO₃ on GaN", "family": "amorphous insulators on GaN and silicon carbide", "design": {"channel": "GaN", "host": "Ga", "guest": "Al", "share": 0.5, "nitrogen": 0}, "what": "one cell of amorphous AlGaO₃", "formula": "Al25Ga25O75", "method": "Quenched from the melt with the learned potential PET-MAD, which also gave the vibrations, and relaxed with its cell in r²SCAN (our DFT code). The gap with vibrations is from one snapshot, so its difference from the gap at rest is noisy. A gap is at Γ. It passes over one filled level for every 20 anions, and up to as many empty ones that are spread over fewer than ten atoms. The optical permittivity is from r²SCAN in VASP.", "check_against_measurements": {"summary": "Barriers for holes were compared with 18 photoemission values from three groups, mostly of simple oxides on GaN. A change of insulator within one group's values was 0.63 eV off, against 1.03 eV for predicting no change, but among the metal oxides alone it was hardly better than predicting no change. Barriers for electrons failed the same check (1.6 eV off, no better than no change), and oxynitrides, the interface's own dipole and the other properties are unchecked.", "properties": {"barrier for holes": {"bar": "missed, with an error in a change of 0.63 eV, where 0.5 was allowed and predicting no change gives 1.03", "least_change_taken_as_resolved": "0.65 eV"}}, "failed": {"barrier for electrons": "an error in a change of 1.63 eV, against a bar of 0.50 and 1.60 for predicting no change"}}, "caveats": ["The hybrid's gaps of these glasses can miss those of real films by about 2 eV either way. Silica's is 9.9 eV against a measured 8.9 (Afanas'ev and Stesmans, 2000), and MgO's barriers on GaN are 2.3 eV for holes and 0.1 for electrons, against a measured 1.2 and 2.8 (Supardan and colleagues, 2019)."], "caution": "Some of these results are doubtful; see the notes after them.", "quench_ps": 13.8, "partly_crystallised": false, "density_g_cm3": 3.943, "optical_permittivity_zz": 2.984, "gap_ev": {"r2scan": 3.376, "hse06": 4.514, "dielectric_dependent_pbe0": 6.115, "dielectric_dependent_pbe0_with_vibrations": 5.763}, "cations": {"Al": {"anions_around": 4.52, "median_bond_angstrom": 1.808}, "Ga": {"anions_around": 4.52, "median_bond_angstrom": 1.894}}, "largest_force_left_ev_angstrom": 0.012, "structure_from_learned_potential": {"lattice_angstrom": [[11.579, 0.0, 0.0], [0.0, 11.579, 0.0], [0.0, 0.0, 11.579]], "sites_fractional": [["Ga", 0.1261, 0.1367, 0.9329], ["O", 0.5521, 0.6299, 0.2815], ["O", 0.8143, 0.2231, 0.8313], ["O", 0.0177, 0.6834, 0.2962], ["O", 0.5184, 0.9807, 0.582], ["O", 0.3417, 0.1106, 0.629], ["O", 0.123, 0.9737, 0.92], ["Ga", 0.2747, 0.1932, 0.7433], ["O", 0.2621, 0.5649, 0.7539], ["O", 0.4972, 0.8427, 0.3203], ["O", 0.8911, 0.463, 0.9891], ["O", 0.3315, 0.3403, 0.7379], ["O", 0.0571, 0.9482, 0.2794], ["O", 0.3456, 0.3965, 0.9855], ["Al", 0.4966, 0.1222, 0.6354], ["O", 0.5154, 0.2565, 0.552], ["Ga", 0.4634, 0.9081, 0.0068], ["Al", 0.0443, 0.1591, 0.6454], ["Ga", 0.496, 0.8391, 0.653], ["Ga", 0.933, 0.7331, 0.4319], ["O", 0.9542, 0.857, 0.0672], ["Ga", 0.7796, 0.0936, 0.5007], ["Ga", 0.0308, 0.877, 0.6827], ["Al", 0.6476, 0.2292, 0.8556], ["Ga", 0.3859, 0.3659, 0.5827], ["Ga", 0.5072, 0.4459, 0.9815], ["Al", 0.2736, 0.7207, 0.0904], ["O", 0.647, 0.4187, 0.3639], ["O", 0.992, 0.0285, 0.7052], ["Al", 0.6275, 0.5043, 0.2389], ["Al", 0.5844, 0.2823, 0.4138], ["Al", 0.8946, 0.7042, 0.8454], ["O", 0.8009, 0.6874, 0.5107], ["O", 0.8033, 0.4322, 0.568], ["Ga", 0.8029, 0.8166, 0.1085], ["Ga", 0.4776, 0.6969, 0.4125], ["Al", 0.2952, 0.4475, 0.846], ["O", 0.6485, 0.5155, 0.9406], ["O", 0.2902, 0.0394, 0.1769], ["O", 0.6857, 0.0004, 0.3927], ["Ga", 0.6671, 0.9697, 0.799], ["O", 0.6109, 0.9359, 0.9486], ["Al", 0.234, 0.883, 0.8735], ["O", 0.6598, 0.7666, 0.121], ["Ga", 0.8491, 0.1981, 0.0035], ["O", 0.3713, 0.9331, 0.8885], ["Al", 0.7722, 0.5573, 0.0153], ["O", 0.2775, 0.2849, 0.5031], ["O", 0.8126, 0.9953, 0.8606], ["O", 0.1155, 0.1179, 0.5228], ["Ga", 0.8286, 0.3366, 0.7018], ["Al", 0.1805, 0.4435, 0.0927], ["O", 0.5227, 0.0086, 0.1307], ["Al", 0.4234, 0.3454, 0.2123], ["Al", 0.388, 0.2461, 0.9721], ["O", 0.1665, 0.4743, 0.3709], ["O", 0.1525, 0.4477, 0.9339], ["O", 0.3282, 0.6854, 0.3791], ["O", 0.4161, 0.515, 0.5743], ["Ga", 0.0543, 0.9898, 0.4363], ["O", 0.3881, 0.748, 0.7054], ["O", 0.4202, 0.7763, 0.0968], ["Al", 0.8554, 0.0923, 0.7461], ["Ga", 0.6173, 0.4976, 0.7831], ["O", 0.0467, 0.4759, 0.1669], ["O", 0.2242, 0.967, 0.4243], ["O", 0.6407, 0.8333, 0.7258], ["O", 0.9665, 0.1019, 0.9641], ["Al", 0.9629, 0.9482, 0.9336], ["Al", 0.5372, 0.7612, 0.1993], ["O", 0.9021, 0.21, 0.6301], ["O", 0.2303, 0.7434, 0.9455], ["O", 0.6911, 0.1611, 0.9956], ["O", 0.7605, 0.5149, 0.1614], ["O", 0.5149, 0.2406, 0.2864], ["Ga", 0.4398, 0.0971, 0.2338], ["O", 0.997, 0.5877, 0.4897], ["O", 0.1706, 0.8248, 0.7405], ["Al", 0.902, 0.4195, 0.156], ["O", 0.8203, 0.645, 0.7266], ["Ga", 0.7963, 0.3821, 0.4194], ["O", 0.7696, 0.9861, 0.1522], ["O", 0.2638, 0.5766, 0.1431], ["Ga", 0.8941, 0.5587, 0.6065], ["O", 0.8667, 0.2775, 0.132], ["O", 0.8633, 0.8273, 0.2803], ["O", 0.9076, 0.4305, 0.3219], ["Ga", 0.6961, 0.7139, 0.6265], ["O", 0.3912, 0.2159, 0.1197], ["Ga", 0.2199, 0.9336, 0.2692], ["O", 0.2983, 0.1565, 0.8951], ["O", 0.588, 0.6094, 0.684], ["Al", 0.8078, 0.9694, 0.3013], ["O", 0.1444, 0.2262, 0.0589], ["O", 0.9523, 0.8382, 0.8182], ["Al", 0.6575, 0.0304, 0.0612], ["O", 0.8202, 0.695, 0.9764], ["O", 0.0268, 0.628, 0.8433], ["O", 0.9471, 0.4388, 0.7353], ["O", 0.2564, 0.3545, 0.1961], ["O", 0.5248, 0.2919, 0.925], ["O", 0.2227, 0.1923, 0.3258], ["O", 0.6713, 0.354, 0.754], ["O", 0.5772, 0.1164, 0.77], ["Al", 0.4169, 0.6004, 0.6994], ["Al", 0.2334, 0.1908, 0.1722], ["O", 0.4235, 0.0678, 0.3915], ["Ga", 0.0053, 0.4728, 0.879], ["Al", 0.2443, 0.3421, 0.3638], ["O", 0.5225, 0.4409, 0.1417], ["Al", 0.0223, 0.8161, 0.2085], ["O", 0.7516, 0.0429, 0.6455], ["O", 0.3857, 0.4237, 0.3421], ["O", 0.0052, 0.8546, 0.5251], ["Ga", 0.5358, 0.9548, 0.4235], ["O", 0.1819, 0.8061, 0.1755], ["O", 0.8981, 0.0436, 0.4056], ["Ga", 0.1726, 0.6774, 0.8081], ["Ga", 0.2928, 0.5556, 0.3075], ["Al", 0.0295, 0.5307, 0.3346], ["O", 0.4543, 0.5118, 0.833], ["O", 0.7294, 0.234, 0.4423], ["Al", 0.2705, 0.1175, 0.4654], ["O", 0.1184, 0.2044, 0.7704], ["O", 0.5645, 0.7656, 0.5222]]}, "structure_after_r2scan": {"lattice_angstrom": [[11.7, 0.032, 0.071], [0.032, 11.866, 0.146], [0.071, 0.146, 10.975]], "sites_fractional": [["Ga", 0.1342, 0.1363, 0.9252], ["O", 0.5509, 0.6269, 0.3], ["O", 0.8145, 0.2233, 0.8313], ["O", 0.0144, 0.6809, 0.2773], ["O", 0.5153, 0.9832, 0.5992], ["O", 0.3327, 0.1171, 0.6195], ["O", 0.1265, 0.975, 0.9144], ["Ga", 0.2625, 0.2297, 0.7091], ["O", 0.2684, 0.5707, 0.747], ["O", 0.4872, 0.8585, 0.3027], ["O", 0.8903, 0.4711, 0.9887], ["O", 0.3494, 0.3558, 0.7353], ["O", 0.0662, 0.9406, 0.2685], ["O", 0.341, 0.3962, 0.99], ["Al", 0.485, 0.1253, 0.6396], ["O", 0.5031, 0.2635, 0.5533], ["Ga", 0.465, 0.9085, 0.0036], ["Al", 0.0425, 0.1567, 0.6333], ["Ga", 0.4968, 0.8432, 0.6718], ["Ga", 0.9243, 0.7335, 0.421], ["O", 0.9557, 0.8558, 0.064], ["Ga", 0.7785, 0.0923, 0.4968], ["Ga", 0.0308, 0.8809, 0.6765], ["Al", 0.6455, 0.2328, 0.8587], ["Ga", 0.387, 0.3882, 0.5625], ["Ga", 0.5055, 0.4442, 0.9881], ["Al", 0.2849, 0.7148, 0.0859], ["O", 0.6412, 0.4141, 0.3726], ["O", 0.9931, 0.0297, 0.704], ["Al", 0.6215, 0.5054, 0.2466], ["Al", 0.5854, 0.278, 0.4167], ["Al", 0.9011, 0.7064, 0.8461], ["O", 0.7922, 0.6845, 0.5034], ["O", 0.8001, 0.4345, 0.5675], ["Ga", 0.8037, 0.8108, 0.1131], ["Ga", 0.4665, 0.6606, 0.4446], ["Al", 0.2967, 0.453, 0.8437], ["O", 0.6473, 0.5173, 0.9479], ["O", 0.2911, 0.0386, 0.1828], ["O", 0.6823, 0.9938, 0.4011], ["Ga", 0.675, 0.9741, 0.7873], ["O", 0.6111, 0.9338, 0.9397], ["Al", 0.2367, 0.8854, 0.8653], ["O", 0.6633, 0.7556, 0.1314], ["Ga", 0.8521, 0.1932, 0.0068], ["O", 0.3718, 0.9375, 0.8805], ["Al", 0.7704, 0.5611, 0.0202], ["O", 0.2453, 0.3191, 0.5419], ["O", 0.8146, 0.9964, 0.8715], ["O", 0.1147, 0.1065, 0.5095], ["Ga", 0.8339, 0.3357, 0.7017], ["Al", 0.1877, 0.4412, 0.0908], ["O", 0.5202, 0.0173, 0.1174], ["Al", 0.4171, 0.3371, 0.2241], ["Al", 0.3832, 0.2495, 0.9649], ["O", 0.1603, 0.4759, 0.3756], ["O", 0.1538, 0.4477, 0.9268], ["O", 0.3306, 0.6803, 0.3698], ["O", 0.4261, 0.5408, 0.5627], ["Ga", 0.0494, 0.984, 0.4271], ["O", 0.3924, 0.7495, 0.7264], ["O", 0.4277, 0.7695, 0.0891], ["Al", 0.8615, 0.0958, 0.7536], ["Ga", 0.6237, 0.4988, 0.7833], ["O", 0.0506, 0.4728, 0.1619], ["O", 0.2244, 0.9472, 0.4307], ["O", 0.6487, 0.8332, 0.7259], ["O", 0.9712, 0.1043, 0.9562], ["Al", 0.9657, 0.9522, 0.9309], ["Al", 0.536, 0.7558, 0.2087], ["O", 0.9028, 0.2102, 0.6218], ["O", 0.2327, 0.7458, 0.9389], ["O", 0.6932, 0.1623, 0.0027], ["O", 0.7556, 0.5102, 0.1701], ["O", 0.5139, 0.2347, 0.2898], ["Ga", 0.4423, 0.0915, 0.2358], ["O", 0.9908, 0.5936, 0.4841], ["O", 0.1724, 0.8294, 0.7273], ["Al", 0.9066, 0.4169, 0.1524], ["O", 0.8197, 0.6428, 0.7324], ["Ga", 0.793, 0.3783, 0.4165], ["O", 0.7666, 0.975, 0.1482], ["O", 0.2675, 0.5719, 0.1382], ["Ga", 0.8898, 0.5573, 0.6065], ["O", 0.8721, 0.2781, 0.1334], ["O", 0.8591, 0.8252, 0.2892], ["O", 0.9102, 0.4286, 0.3228], ["Ga", 0.6977, 0.7171, 0.6284], ["O", 0.3856, 0.2158, 0.1223], ["Ga", 0.2307, 0.9196, 0.2684], ["O", 0.2956, 0.1723, 0.8739], ["O", 0.5898, 0.6138, 0.6844], ["Al", 0.801, 0.9617, 0.3041], ["O", 0.1466, 0.2176, 0.0624], ["O", 0.9514, 0.8398, 0.8159], ["Al", 0.659, 0.0266, 0.0529], ["O", 0.8262, 0.6942, 0.9841], ["O", 0.0323, 0.6316, 0.8333], ["O", 0.9482, 0.44, 0.7307], ["O", 0.2533, 0.3527, 0.2071], ["O", 0.524, 0.2956, 0.9315], ["O", 0.2452, 0.1927, 0.3447], ["O", 0.6762, 0.3586, 0.7588], ["O", 0.5788, 0.1257, 0.7692], ["Al", 0.4236, 0.6085, 0.7093], ["Al", 0.237, 0.186, 0.1798], ["O", 0.425, 0.0563, 0.4006], ["Ga", 0.0085, 0.4797, 0.8759], ["Al", 0.2313, 0.34, 0.3819], ["O", 0.5115, 0.4421, 0.156], ["Al", 0.0369, 0.8125, 0.1954], ["O", 0.7592, 0.0422, 0.6518], ["O", 0.3776, 0.4123, 0.3674], ["O", 0.9962, 0.8521, 0.5174], ["Ga", 0.5337, 0.9354, 0.4317], ["O", 0.1934, 0.7997, 0.1715], ["O", 0.8954, 0.0419, 0.3962], ["Ga", 0.1779, 0.6831, 0.7965], ["Ga", 0.2868, 0.5508, 0.3108], ["Al", 0.027, 0.5328, 0.3279], ["O", 0.4566, 0.5157, 0.8385], ["O", 0.7282, 0.2319, 0.4436], ["Al", 0.277, 0.0849, 0.4658], ["O", 0.1124, 0.2124, 0.7578], ["O", 0.546, 0.7747, 0.5209]]}, "notes_on_the_results": {"known_limit": "Against 12 measured cases on GaN and SiC, ten of this method's conduction edges were within about 0.8 eV, as often high as low. MgO's was about 3 eV too low, and that of an oxide of Al and Ti 1.5 eV too high. So a change in the barrier for electrons between insulators was no better than predicting none. "}, "run_times": ["r²SCAN and HSE06 on the channel's crystal in our DFT code (4 atoms): 11 s on 16 vCPUs (Intel Xeon).", "melt, quench and vibrations of the glass with PET-MAD, 6 runs (125 atoms): 2,563 to 3,198 s each on 4 vCPUs (AMD EPYC).", "r²SCAN relaxation of the glass in our DFT code, 6 runs (125 atoms): 83 to 258 s each on 16 vCPUs (AMD EPYC).", "levels of the glass in our DFT code, once with HSE06 and twice with dielectric-dependent PBE0, 6 runs (125 atoms): 264 to 330 s each on 16 vCPUs (AMD EPYC).", "melt and quench of the insulator on the channel with PET-MAD, 10 runs (307 atoms): 721 to 1,979 s each on 16 vCPUs (AMD EPYC, Intel Xeon).", "r²SCAN relaxation of the stack in our DFT code, 10 runs (397 atoms): 374 to 680 s each on 16 vCPUs (AMD EPYC, Intel Xeon)."]}